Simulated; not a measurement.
{"formula": "Sr2FeAmO6", "space_group": "Fm-3m", "property": "refractive index and optical absorption", "method": {"name": "r²SCAN+U by independent particles, moved to HSE06's gap, without excitons, local fields, phonons or spin–orbit coupling", "program": "dft", "known_error": "We have no test on magnets, and in our tests on 54 other crystals with direct gaps over 1.2 eV, it missed the refractive index measured below the gap by 3% on average."}, "notes": ["Spin–orbit coupling, which is left out, splits a partly filled f shell, and may change the gap and this spectrum markedly.", "The onsets share the error of HSE06's gap. We have no test on such magnets, and in our tests on four magnetic dioxides of actinides HSE06 missed the measured gap by 0.3 eV on average.", "The remaining notes are on the crystal's structure and ground state.", "Nearly all the compounds of Am from which the hull is built are copies of like elements' compounds, so a missing competing phase is likelier than usual.", "A partly filled 5f shell has several states in r²SCAN, and a calculation can end in one that is up to 0.1 eV per atom above the lowest, with another gap and another ranking of the magnetic orders. In our tests against measurement, r²SCAN bound trivalent americium too weakly, by about 0.8 eV for each Am atom, and tetravalent by 0.4. So it can make americium divalent where it really isn't.", "The ground state's moments on americium are the spins alone, without the orbital moments that spin–orbit coupling brings. In trivalent americium, the usual kind, the orbital moment cancels the spin, so americium may really have no moment.", "r²SCAN puts the filled 5f levels of americium too high and the empty ones too low, so the real gap may be much wider than r²SCAN's, as it was by 1.5 to 2 eV in our tests of three dioxides.", "r²SCAN+U can choose the wrong magnetic order, or give one to a crystal that really has none."], "caution": "Some of these results are doubtful; see the notes after them.", "values": {"refractive_index_at_long_wavelengths": 2.28, "electronic_permittivity": 5.21, "refractive_index_at_589_nm": 2.43, "abbe_number": null, "onset_of_direct_absorption_at_1_per_μm_eV": 2.9, "onset_above_band_gap_eV": 0.5, "onset_of_direct_absorption_at_10_per_μm_eV": 3.47, "direct_absorption_at_589_nm_per_μm": 0, "efficiency_of_an_ideal_solar_cell_0.5_μm_thick_by_direct_absorption_percent": 4.9}, "structure": {"cell": {"a": 8.166}, "sites": [["Sr", "8c", 0.25, 0.25, 0.25], ["Fe", "4a", 0, 0, 0], ["Am", "4b", 0.5, 0.5, 0.5], ["O", "24e", 0.242, 0, 0]], "relaxed_in": "r²SCAN+U (U = 2.5 eV on Fe)", "starting_structure": "a guess, made by putting other elements into another crystal's structure, with its cell estimated from like compounds, by learned potentials and a fit to DFT's volumes"}, "ground_state": {"method": "r²SCAN+U", "program": "dft", "energy_above_hull_meV_per_atom": 29, "magnetic_order": "ferromagnetic"}, "notes_on_the_results": {"notes": ["Every transition is moved up by 1.44 eV, which makes the least direct gap 2.40 eV, as in HSE06. That is also its band gap.", "The transition across r²SCAN+U's least direct gap, at L, is forbidden or nearly so: its Kane energy 2|p|²/m is under 0.01 eV. The first transition at that point whose mean Kane energy is 1 eV or more lies 2.72 eV higher.", "Direct absorption that is under 1 per μm, but can still matter in a thick piece, begins at the least direct gap of 2.40 eV.", "Up to 9 eV, the mean ε₂, smoothed by 0.1 eV, has peaks of 7.0 at 4.2 eV and 6.1 at 5.7 eV.", "The index rises by 0.1416 from 656 to 486 nm, for an Abbe number of 10.1, which doesn't count, since the crystal absorbs at or near those wavelengths.", "Sunlight (AM1.5G) offers 7.5 mA/cm² above the band gap of 2.40 eV, of which a film 500 nm thick on a mirror, with no reflection at its front, absorbs 2.6. With only the radiative loss of a perfect absorber with that gap, a film's efficiency would be 4.9%. That is as uncertain as the absorption near the edge.", "The shift exceeds the gap that it corrects, so the strength of the absorption near the edge is uncertain. Where that absorption is strong, the index is uncertain too, even at long wavelengths. In a magnet one shift for all transitions is crude, and those within an ion's own shell, which colour many such crystals, are missing. With Am, spin–orbit coupling could lower the edge by anything from almost nothing to about 1.2 eV, and no value from this spectrum is corrected for that. If p, d or f levels of Am form a band edge, spin–orbit coupling mixes them, which can brighten a weak or forbidden transition, though not one that parity forbids. r²SCAN+U misplaces the f levels of Am, so the transitions from or to them are unreliable.", "The remaining notes are on the crystal's structure and ground state.", "The crystal lies 29 meV per atom above another structure of this formula, one built by analogy with a form of Sr₂FeUO₆, in space group P2_1/c."]}, "run_times": {"this_property": ["HSE06 single point, 2 runs (10 atoms, 4×4×4 k-mesh, spin-polarised): 27 to 38 s each on 16 vCPUs (Intel Xeon).", "PBEsol+U single point, 2 runs (10 atoms, 16 k-points, spin-polarised): 6 to 7 s each on 4 vCPUs (Intel Xeon).", "PBEsol+U search for the lowest filling of the orbitals (10 atoms, 16 k-points, spin-polarised, light settings): 50 s on 4 vCPUs (Intel Xeon).", "r²SCAN+U single point with independent-particle optics, 2 runs (10 atoms, 7×7×7 k-mesh, spin-polarised): 52 s (1 k-point for the optics, 41 empty bands) and 5.1 min (58 empty bands, k·p interpolation between the k-points) on 4 vCPUs (Intel Xeon).", "Together these used 45 vCPU-minutes."]}}